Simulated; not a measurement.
{"material": "amorphous Ga₀.₈Zn₀.₂O₁.₄ on InP", "family": "amorphous insulators on silicon, germanium and other cubic channels", "design": {"channel": "InP", "host": "Ga", "guest": "Zn", "share": 0.2, "nitrogen": 0}, "what": "one cell of amorphous Ga₀.₈Zn₀.₂O₁.₄", "formula": "Ga44Zn11O77", "method": "Quenched from the melt with the learned potential PET-MAD, which also gave the vibrations, and relaxed with its cell in r²SCAN (our DFT code). The gap with vibrations is from one snapshot, so its difference from the gap at rest is noisy. A gap is at Γ. It passes over one filled level for every 20 anions, and up to as many empty ones that are spread over fewer than ten atoms. The optical permittivity is from r²SCAN in VASP.", "check_against_measurements": {"summary": "This method failed its check, against internal photoemission from one group on 12 channels and photoemission from seven groups on silicon. Between channels, a change in the insulator's conduction edge over the channel's valence edge was 0.68 eV off (root mean square), where 0.5 was allowed and predicting no change gives 0.70. A change of insulator was 0.69 eV off for electrons, against 0.64, and 0.87 for holes, against 0.92. Without silica, both were about twice as far off as predicting no change. Against internal photoemission, the conduction edges of insulators other than silica lay 0.5 eV too low on silicon, on average, and 0.5 eV too high on germanium. Barriers for holes were 0.7 eV too high on average, and Al₂O₃'s and HfO₂'s on silicon 0.9 to 2.3 eV too high. Nine of the alloy channels weren't compared, SiGe among them. The channel's gap, which the barrier for electrons subtracts, is unchecked, as are the density, the permittivity and the bonds.", "properties": {}}, "caveats": ["By our own rule, a cell is partly crystallised if its cations' strongest Bragg peak is over half a perfect crystal's. Glassy ones have 0.15 to 0.4 of it, and some lie between.", "The hybrid's gaps of these glasses can miss those of real films by about 2 eV either way. Silica's is 9.9 eV against a measured 8.9 (Afanas'ev and Stesmans, 2000)."], "quench_ps": 15.0, "partly_crystallised": false, "density_g_cm3": 4.752, "optical_permittivity_zz": 3.363, "gap_ev": {"r2scan": 2.413, "hse06": 3.612, "dielectric_dependent_pbe0": 4.822, "dielectric_dependent_pbe0_with_vibrations": 4.694}, "cations": {"Ga": {"anions_around": 4.386, "median_bond_angstrom": 1.874}, "Zn": {"anions_around": 4.0, "median_bond_angstrom": 1.961}}, "largest_force_left_ev_angstrom": 0.035, "structure_from_learned_potential": {"lattice_angstrom": [[12.054, 0.0, 0.0], [0.0, 12.054, 0.0], [0.0, 0.0, 12.054]], "sites_fractional": [["O", 0.45, 0.8099, 0.93], ["Ga", 0.1091, 0.1485, 0.4065], ["Ga", 0.0623, 0.6536, 0.5939], ["Zn", 0.0844, 0.0125, 0.1708], ["O", 0.4608, 0.6687, 0.1675], ["O", 0.935, 0.4392, 0.5556], ["O", 0.9897, 0.4293, 0.2646], ["O", 0.8361, 0.2712, 0.2824], ["Ga", 0.905, 0.3416, 0.1556], ["O", 0.7998, 0.4568, 0.13], ["Ga", 0.1917, 0.8128, 0.776], ["O", 0.075, 0.071, 0.5311], ["O", 0.6253, 0.2308, 0.7006], ["Zn", 0.5354, 0.2481, 0.3324], ["O", 0.4307, 0.0336, 0.6101], ["O", 0.1073, 0.9656, 0.7949], ["O", 0.0465, 0.8412, 0.4345], ["Zn", 0.631, 0.5346, 0.7492], ["Ga", 0.3098, 0.5842, 0.5085], ["O", 0.3331, 0.8685, 0.7359], ["O", 0.5198, 0.4171, 0.778], ["O", 0.2344, 0.5181, 0.2011], ["Zn", 0.7096, 0.2129, 0.1391], ["O", 0.4389, 0.1175, 0.3482], ["O", 0.5522, 0.9931, 0.8183], ["Ga", 0.1939, 0.7937, 0.4175], ["O", 0.9671, 0.38, 0.7983], ["O", 0.1453, 0.5366, 0.9118], ["Ga", 0.8291, 0.684, 0.859], ["Ga", 0.7219, 0.7367, 0.117], ["Ga", 0.5753, 0.9862, 0.1795], ["Ga", 0.7653, 0.14, 0.7366], ["O", 0.8871, 0.8246, 0.8565], ["O", 0.2194, 0.9715, 0.0843], ["Ga", 0.7604, 0.1565, 0.3554], ["O", 0.7127, 0.4202, 0.8794], ["Ga", 0.2418, 0.3217, 0.529], ["Ga", 0.6965, 0.2956, 0.5793], ["O", 0.3051, 0.4012, 0.8188], ["Ga", 0.4213, 0.424, 0.9188], ["O", 0.6776, 0.0803, 0.2433], ["O", 0.864, 0.7895, 0.1113], ["Ga", 0.1526, 0.6716, 0.9835], ["Ga", 0.4744, 0.7962, 0.0815], ["Ga", 0.0367, 0.3976, 0.6588], ["O", 0.0973, 0.5416, 0.6892], ["O", 0.5395, 0.8587, 0.6047], ["Zn", 0.8264, 0.4404, 0.7556], ["O", 0.6562, 0.2391, 0.4428], ["Ga", 0.6717, 0.7394, 0.3806], ["O", 0.7884, 0.8319, 0.4201], ["O", 0.7818, 0.6054, 0.7389], ["O", 0.9009, 0.5615, 0.9286], ["Ga", 0.0887, 0.4931, 0.1663], ["O", 0.9169, 0.6623, 0.5437], ["Ga", 0.3783, 0.8801, 0.5842], ["Zn", 0.8172, 0.5494, 0.265], ["Ga", 0.7672, 0.5077, 0.9938], ["Ga", 0.4515, 0.293, 0.1101], ["Ga", 0.3129, 0.4524, 0.3146], ["O", 0.2779, 0.7028, 0.0624], ["Ga", 0.9874, 0.7399, 0.1835], ["O", 0.7172, 0.657, 0.9811], ["O", 0.2404, 0.9026, 0.5164], ["O", 0.6632, 0.6495, 0.511], ["O", 0.0795, 0.8549, 0.2036], ["O", 0.8009, 0.4756, 0.4033], ["O", 0.4246, 0.9248, 0.1574], ["O", 0.7055, 0.6646, 0.2491], ["Ga", 0.6124, 0.2988, 0.8448], ["Ga", 0.9246, 0.3793, 0.402], ["O", 0.2347, 0.4467, 0.4451], ["O", 0.2902, 0.7767, 0.305], ["O", 0.8488, 0.0734, 0.4385], ["O", 0.1521, 0.3079, 0.6456], ["Ga", 0.079, 0.9231, 0.5655], ["O", 0.1572, 0.117, 0.266], ["O", 0.3984, 0.5682, 0.3762], ["O", 0.7054, 0.1745, 0.8833], ["O", 0.2517, 0.2011, 0.4343], ["O", 0.502, 0.2944, 0.9543], ["O", 0.3493, 0.1756, 0.1289], ["O", 0.4376, 0.5761, 0.947], ["O", 0.097, 0.7885, 0.6609], ["O", 0.9387, 0.6631, 0.3031], ["Ga", 0.4282, 0.7089, 0.3191], ["O", 0.7159, 0.0206, 0.6504], ["Ga", 0.5697, 0.9976, 0.6614], ["O", 0.9326, 0.9302, 0.6251], ["Ga", 0.1506, 0.9697, 0.9443], ["Ga", 0.015, 0.4576, 0.9215], ["O", 0.5829, 0.2896, 0.1841], ["O", 0.056, 0.6305, 0.1001], ["O", 0.3314, 0.518, 0.644], ["O", 0.3961, 0.7199, 0.5354], ["Ga", 0.9538, 0.9405, 0.7727], ["O", 0.3774, 0.4225, 0.0702], ["O", 0.5386, 0.8023, 0.3567], ["O", 0.7693, 0.0038, 0.0022], ["O", 0.3893, 0.2934, 0.5768], ["O", 0.1312, 0.8083, 0.9222], ["Zn", 0.2359, 0.8262, 0.1629], ["Ga", 0.6372, 0.0456, 0.9376], ["Ga", 0.4239, 0.6838, 0.8408], ["O", 0.5314, 0.6591, 0.7352], ["Ga", 0.3644, 0.04, 0.0627], ["O", 0.8506, 0.2257, 0.0628], ["Ga", 0.92, 0.7561, 0.4213], ["Ga", 0.8773, 0.1124, 0.9661], ["Ga", 0.4127, 0.9374, 0.8452], ["O", 0.7135, 0.4425, 0.6245], ["O", 0.8915, 0.0788, 0.8152], ["O", 0.3157, 0.0271, 0.9148], ["Ga", 0.5429, 0.708, 0.5899], ["Ga", 0.3978, 0.3867, 0.6917], ["O", 0.0127, 0.2614, 0.4391], ["O", 0.5355, 0.0646, 0.0476], ["Ga", 0.2284, 0.5305, 0.7719], ["O", 0.0279, 0.3917, 0.06], ["Zn", 0.802, 0.9513, 0.5295], ["Zn", 0.4008, 0.142, 0.5037], ["Zn", 0.9389, 0.1569, 0.5482], ["O", 0.6194, 0.849, 0.11], ["Ga", 0.3583, 0.5739, 0.094], ["Ga", 0.8013, 0.548, 0.5413], ["O", 0.1741, 0.6571, 0.4862], ["O", 0.833, 0.2355, 0.6358], ["Zn", 0.8899, 0.8956, 0.0026], ["Ga", 0.3107, 0.1776, 0.2825], ["O", 0.382, 0.3237, 0.2799], ["O", 0.2736, 0.6756, 0.805], ["O", 0.0055, 0.0206, 0.0159]]}, "structure_after_r2scan": {"lattice_angstrom": [[11.849, -0.177, -0.027], [-0.177, 12.124, -0.254], [-0.027, -0.254, 12.217]], "sites_fractional": [["O", 0.4544, 0.8126, 0.9276], ["Ga", 0.1075, 0.1456, 0.4043], ["Ga", 0.06, 0.6499, 0.593], ["Zn", 0.0799, 0.0133, 0.169], ["O", 0.4648, 0.6696, 0.1685], ["O", 0.9345, 0.4349, 0.5472], ["O", 0.0, 0.4228, 0.2621], ["O", 0.8362, 0.2684, 0.2791], ["Ga", 0.9109, 0.3427, 0.1517], ["O", 0.8032, 0.4539, 0.1296], ["Ga", 0.1899, 0.8118, 0.7751], ["O", 0.0733, 0.0681, 0.5247], ["O", 0.6262, 0.2285, 0.7016], ["Zn", 0.5399, 0.2535, 0.3275], ["O", 0.4356, 0.0333, 0.597], ["O", 0.1053, 0.9612, 0.8004], ["O", 0.0452, 0.8343, 0.4382], ["Zn", 0.6305, 0.5351, 0.7437], ["Ga", 0.3095, 0.5831, 0.5086], ["O", 0.3287, 0.8762, 0.734], ["O", 0.5224, 0.4174, 0.7809], ["O", 0.2399, 0.5225, 0.1992], ["Zn", 0.7145, 0.2138, 0.1437], ["O", 0.4395, 0.1245, 0.3424], ["O", 0.5487, 0.0009, 0.8159], ["Ga", 0.1927, 0.7868, 0.4218], ["O", 0.9689, 0.3855, 0.7937], ["O", 0.1515, 0.5431, 0.9113], ["Ga", 0.828, 0.6829, 0.87], ["Ga", 0.7135, 0.7336, 0.1241], ["Ga", 0.5767, 0.9847, 0.173], ["Ga", 0.7714, 0.1422, 0.7406], ["O", 0.8817, 0.8258, 0.8614], ["O", 0.2169, 0.97, 0.0874], ["Ga", 0.7612, 0.1548, 0.3555], ["O", 0.7204, 0.4137, 0.8825], ["Ga", 0.2456, 0.3241, 0.5244], ["Ga", 0.6984, 0.2895, 0.5827], ["O", 0.3037, 0.4057, 0.814], ["Ga", 0.4205, 0.4239, 0.9174], ["O", 0.679, 0.0813, 0.2397], ["O", 0.8587, 0.7917, 0.1171], ["Ga", 0.1577, 0.6778, 0.9871], ["Ga", 0.4614, 0.7932, 0.0792], ["Ga", 0.0338, 0.3976, 0.6531], ["O", 0.0963, 0.5427, 0.6868], ["O", 0.5401, 0.8582, 0.6165], ["Zn", 0.8257, 0.4446, 0.758], ["O", 0.6587, 0.2397, 0.4428], ["Ga", 0.6669, 0.7347, 0.3869], ["O", 0.7886, 0.8268, 0.4258], ["O", 0.7823, 0.6035, 0.7486], ["O", 0.9055, 0.5658, 0.9348], ["Ga", 0.0898, 0.5008, 0.1655], ["O", 0.9128, 0.6554, 0.5414], ["Ga", 0.3787, 0.8794, 0.5867], ["Zn", 0.8076, 0.5472, 0.264], ["Ga", 0.7712, 0.5056, 0.997], ["Ga", 0.4517, 0.2953, 0.106], ["Ga", 0.3146, 0.4551, 0.3112], ["O", 0.2881, 0.7125, 0.0656], ["Ga", 0.9838, 0.7433, 0.1867], ["O", 0.7156, 0.6503, 0.9891], ["O", 0.2393, 0.9003, 0.5196], ["O", 0.6583, 0.6448, 0.5115], ["O", 0.0768, 0.8607, 0.2111], ["O", 0.8009, 0.4708, 0.3953], ["O", 0.4207, 0.9248, 0.1576], ["O", 0.6991, 0.6625, 0.2525], ["Ga", 0.613, 0.298, 0.845], ["Ga", 0.9252, 0.3737, 0.3934], ["O", 0.2371, 0.4444, 0.4404], ["O", 0.2872, 0.7743, 0.3074], ["O", 0.8429, 0.0721, 0.4398], ["O", 0.1507, 0.3108, 0.6364], ["Ga", 0.0796, 0.9235, 0.5663], ["O", 0.1536, 0.1217, 0.2627], ["O", 0.4001, 0.5722, 0.3759], ["O", 0.7063, 0.1768, 0.8827], ["O", 0.2533, 0.2004, 0.4317], ["O", 0.4984, 0.2938, 0.95], ["O", 0.3478, 0.1771, 0.1265], ["O", 0.4331, 0.5784, 0.946], ["O", 0.0938, 0.786, 0.6603], ["O", 0.9364, 0.6605, 0.2994], ["Ga", 0.4269, 0.7093, 0.317], ["O", 0.7195, 0.0227, 0.652], ["Ga", 0.5698, 0.0029, 0.662], ["O", 0.9337, 0.93, 0.6282], ["Ga", 0.1508, 0.9663, 0.9471], ["Ga", 0.0186, 0.4622, 0.9192], ["O", 0.5851, 0.2914, 0.1808], ["O", 0.0633, 0.6379, 0.1052], ["O", 0.3319, 0.5156, 0.6402], ["O", 0.3922, 0.7197, 0.5422], ["Ga", 0.9505, 0.9375, 0.7753], ["O", 0.3816, 0.4242, 0.0678], ["O", 0.5368, 0.803, 0.3672], ["O", 0.7658, 0.0072, 0.0014], ["O", 0.3939, 0.2953, 0.5735], ["O", 0.1332, 0.806, 0.9212], ["Zn", 0.2363, 0.8358, 0.1737], ["Ga", 0.6356, 0.0511, 0.9356], ["Ga", 0.4278, 0.6829, 0.8414], ["O", 0.5323, 0.6571, 0.7342], ["Ga", 0.3638, 0.0388, 0.0654], ["O", 0.8554, 0.2253, 0.0623], ["Ga", 0.9171, 0.7479, 0.4236], ["Ga", 0.8822, 0.1099, 0.9679], ["Ga", 0.4125, 0.9355, 0.8474], ["O", 0.7141, 0.4399, 0.6226], ["O", 0.8942, 0.0783, 0.8183], ["O", 0.3135, 0.0214, 0.9199], ["Ga", 0.5419, 0.7088, 0.5936], ["Ga", 0.3987, 0.3892, 0.6901], ["O", 0.0093, 0.2565, 0.4349], ["O", 0.5342, 0.0614, 0.0469], ["Ga", 0.2294, 0.5338, 0.7687], ["O", 0.0303, 0.4003, 0.0548], ["Zn", 0.803, 0.9515, 0.531], ["Zn", 0.4025, 0.1414, 0.4978], ["Zn", 0.9402, 0.1577, 0.5477], ["O", 0.6143, 0.8449, 0.1112], ["Ga", 0.3591, 0.5747, 0.0941], ["Ga", 0.8004, 0.5378, 0.5345], ["O", 0.1708, 0.6509, 0.4846], ["O", 0.8375, 0.2363, 0.6403], ["Zn", 0.8795, 0.8952, 0.0094], ["Ga", 0.3101, 0.1822, 0.2793], ["O", 0.383, 0.3279, 0.2759], ["O", 0.2773, 0.6796, 0.7994], ["O", 0.0041, 0.0183, 0.0179]]}, "run_times": ["r²SCAN and HSE06 on the channel's crystal in our DFT code (8 atoms): 28 s on 16 vCPUs (AMD EPYC).", "melt, quench and vibrations of the glass with PET-MAD, 6 runs (132 atoms): 1,485 to 2,927 s each on 4 vCPUs (AMD EPYC, Intel Xeon).", "r²SCAN relaxation of the glass in our DFT code, 6 runs (132 atoms): 307 to 552 s each on 16 vCPUs (Intel Xeon).", "levels of the glass in our DFT code, once with HSE06 and twice with dielectric-dependent PBE0, 6 runs (132 atoms): 483 to 1,425 s each on 16 vCPUs (AMD EPYC, Intel Xeon).", "melt and quench of the insulator on the channel with PET-MAD, 10 runs (280 atoms): 836 to 1,885 s each on 16 vCPUs (AMD EPYC, Intel Xeon).", "r²SCAN relaxation of the stack in our DFT code, 10 runs (280 atoms): 402 to 756 s each on 16 vCPUs (Intel Xeon)."]}